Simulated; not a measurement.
{"formula": "Ca2CeTaN4", "space_group": "P2/m", "property": "electric field gradients and quadrupole couplings", "method": {"name": "r²SCAN", "program": "dft", "known_error": "In our tests on 74 crystals, none a known magnet or with a U, 83 quadrupole couplings lay typically 10% from the measured ones, but small ones can be far off, and in four salts with nearly degenerate d orbitals Fe's Mössbauer splittings were mostly 1.6 to 3 times too large."}, "notes": ["The gradients are for atoms at rest. Vzz is the tensor's principal value of largest size. A coupling is the size of eQVzz/h, for the isotope's tabulated quadrupole moment Q (Stone, IAEA, INDC(NDS)-0833, 2021). A site's number counts its element's sites in the structure's order.", "Spin–orbit coupling is left out, which can move the gradients at and beside Ce and Ta. In our tests it moved some heavy elements' by next to nothing, and Bi's in Bi₂Se₃ by over half.", "The gradients are those of the magnetic state, whose order, uneven filling of the orbitals or slight distortion can give a site a gradient or an asymmetry that the structure's symmetry forbids. Where it makes a site's atoms differ, the largest is given. An NQR line leaves out the hyperfine field of that order, which would split it.", "The remaining notes are on the crystal's structure and ground state.", "r²SCAN leaves the 4f electron of trivalent Ce at the Fermi level, which can make an insulator a metal. A partly filled 4f shell has several states in r²SCAN, and a calculation can end in one that is up to 0.1 eV per atom above the lowest."], "caution": "Some of these results are doubtful; see the notes after them.", "structure": {"cell": {"a": 5.904, "b": 3.34, "c": 5.903, "beta": 109.01}, "sites": [["Ca", "1a", 0, 0, 0], ["Ca", "1e", 0.5, 0.5, 0], ["Ce", "1f", 0, 0.5, 0.5], ["Ta", "1g", 0.5, 0, 0.5], ["N", "2m", 0.2741, 0, 0.7152], ["N", "2n", 0.2817, 0.5, 0.2868]], "relaxed_in": "r²SCAN", "starting_structure": "a calculated one from the Alexandria database"}, "values": {"sites": {"Ca1": {"Vzz_1e21_V_per_m2": -2.08, "asymmetry": 0.76, "isotope": "43Ca", "quadrupole_coupling_size_MHz": 2.05, "highest_NQR_line_MHz": 0.413}, "Ca2": {"Vzz_1e21_V_per_m2": -2.5, "asymmetry": 0.45, "isotope": "43Ca", "quadrupole_coupling_size_MHz": 2.47, "highest_NQR_line_MHz": 0.518}, "Ce": {"Vzz_1e21_V_per_m2": null}, "Ta": {"Vzz_1e21_V_per_m2": -25.9, "asymmetry": 0.11, "isotope": "181Ta", "quadrupole_coupling_size_MHz": 1989, "highest_NQR_line_MHz": 426}, "N1": {"Vzz_1e21_V_per_m2": 1.22, "asymmetry": 0.9, "Vzz_axis": "at 19° to its shortest bond (to Ta)", "isotope": "14N", "quadrupole_coupling_size_MHz": 0.605, "highest_NQR_line_MHz": 0.59}, "N2": {"Vzz_1e21_V_per_m2": -2.07, "asymmetry": 0.32, "Vzz_axis": "along its bonds to Ca and Ce", "isotope": "14N", "quadrupole_coupling_size_MHz": 1.02, "highest_NQR_line_MHz": 0.849}}}, "ground_state": {"method": "r²SCAN", "program": "dft", "energy_above_hull_meV_per_atom": 80, "magnetic_order": "antiferromagnetic", "kind_of_order_is_decided_in_this_method": false}, "notes_on_the_results": {"notes": ["In 10²¹ V/m², Vzz comes out as −17.0 (asymmetry 0.96) at Ce. That isn't given as a value, since the f shell may be partly filled, and this calculation can't be relied on for which of its orbitals are filled.", "By Löwdin's projections, N1's p orbital along the axis of Vzz holds 1.39 electrons, and the two across it 1.39 each on average; N2's p orbital along the axis of Vzz holds 1.42 electrons, and the two across it 1.40 each on average. These counts move charge from anions to cations, so they compare only between sites with like neighbours, and to about 0.03 electron. In our tests an imbalance of under 0.2 electron followed the gradient poorly.", "At Ca1, Ca2 and Ta, a coarser mesh of k-points may change the gradient by up to a quarter, or by 0.04 × 10²¹ V/m² where it is small.", "Where the asymmetry is near 1, Vzz's sign and axis say little.", "The remaining notes are on the crystal's structure and ground state.", "The magnetic order is undecided, since the lowest states are too close to rank with confidence. DFT often gives a metal weak moments that the real one lacks, so this one's may not be real."]}, "run_times": {"this_property": ["r²SCAN single point with electric field gradients, 2 runs (16 atoms, spin-polarised): 83 s (432 k-points) and 1.8 min (840 k-points) on 16 vCPUs (Intel Xeon).", "r²SCAN single point (16 atoms, 432 k-points, spin-polarised): 67 s on 16 vCPUs (Intel Xeon).", "Together these used 69 vCPU-minutes."]}}